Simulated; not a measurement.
{"formula": "CaMn(SeO4)2", "space_group": "I-4m2", "property": "quasiparticle band gap", "method": {"name": "G₀W₀ from r²SCAN, without phonons or spin–orbit coupling, but for the values that name the coupling", "program": "VASP 6.6.1", "known_error": "In our tests on 16 magnetic insulators of 3d metals, G₀W₀ from r²SCAN missed the measured gap, mostly an optical one, by 0.35 eV on average and by 1.1 at worst, and was usually too narrow."}, "notes": ["The d orbitals of Mn are filled as in the ground state, but neither r²SCAN nor G₀W₀ has a U.", "Whether the gap is direct is judged in the zone of the magnetic cell, which is twice as large as the crystal's primitive cell and folds its bands.", "Excitations within a partly filled d shell can absorb light far below this gap.", "VASP gives the quasiparticle levels, in the ground state's magnetic order, and our own scripts extrapolate them in k-points and basis and interpolate them between k-points.", "The remaining notes are on the crystal's structure and ground state.", "r²SCAN+U can choose the wrong magnetic order, or give one to a crystal that really has none."], "caution": "Some of these results are doubtful; see the notes after them.", "values": {"band_gap_eV": 5.98, "gap_type": "direct, or nearly so", "least_direct_gap_eV": 5.98, "numerical_error_eV": 0.17, "band_gap_with_spin_orbit_eV": 5.97, "band_gap_in_r²SCAN_eV": 3.28, "quasiparticle_weight_at_valence_top": 0.75, "quasiparticle_weight_at_conduction_bottom": 0.82}, "structure": {"cell": {"a": 7.098, "c": 6.198}, "sites": [["Ca", "2a", 0, 0, 0], ["Mn", "2c", 0, 0.5, 0.25], ["Se", "2b", 0, 0, 0.5], ["Se", "2d", 0, 0.5, 0.75], ["O", "8i", 0.1825, 0, 0.6647], ["O", "8i", 0.3224, 0, 0.0802]], "relaxed_in": "r²SCAN+U (U = 1.7 eV on Mn)", "starting_structure": "a calculated one from the Alexandria database"}, "ground_state": {"method": "r²SCAN+U", "program": "our DFT code", "energy_above_hull_meV_per_atom": 65, "band_gap_eV": 3.77, "magnetic_order": "antiferromagnetic"}, "notes_on_the_results": {"notes": ["Other k-points, in another valley or along a flat band, lie so near an edge in energy that whether the gap is direct is too close to tell.", "By their charge within the atoms' spheres, the states at the top are 68% Mn d and 21% O p, and those at the bottom 24% O p, 20% Se s and 14% O s. At the k-points that were calculated, the lowest empty level with 35% or more of its charge in d orbitals lies 1.93 eV above the bottom. It has 44% in them, with most on Mn. In r²SCAN that margin is 1.30 eV. The bands are mixed, so counting d levels from another share moves G₀W₀'s margin, to 1.57 eV from 30% and 2.28 eV from 50%. In these runs r²SCAN's own gap is 3.28 eV, and these two states lie 3.33 eV apart in it. The electrons' permittivity ε∞, in the RPA on r²SCAN's orbitals, is 3.0 on the finest mesh. The quasiparticles' weights Z are 0.75 at the top and 0.82 at the bottom.", "Convergence: meshes of 3 and 8 k-points, with the screening and the empty bands cut off at 100 eV, put the two edge states 6.10 eV apart. Extrapolating the mesh changes that by 0.00 eV, and extrapolating the basis by −0.12 eV. These steps are numerical, and only their sum is G₀W₀'s gap. The basis's effect was found on a coarse mesh, in the chemical cell with parallel spins, with cutoffs of up to 360 eV, and carried to these states by a fit on their orbitals. The gap's numerical error is about ±0.17 eV, mostly from the basis.", "With spin–orbit coupling and the spins along c, the gap is 5.97 eV and the lowest empty d level lies 1.92 eV above the bottom. The shifts are those of like states in self-consistent r²SCAN+U, at the edges' k-points and others near them in energy. That run has a U of 4 eV, starts from the collinear filling of the d orbitals, and tries no other."]}, "run_times": {"this_property": ["Our DFT code, r²SCAN+U single point with band energies (24 atoms, 128 k-points, bands at 1 k-point, spin-polarised): 34 s on 16 vCPUs (Intel Xeon)."]}}